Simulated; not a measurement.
{"reaction": "Cr(CO)5(SMe2) → Cr(CO)4(SMe2) + CO", "what": "Loss of CO from pentacarbonyl(dimethyl sulfide)chromium as a neutral molecule, in the gas", "ligands": {"CO": "carbonyl", "SMe2": "dimethyl sulfide"}, "about": "Each species is calculated as one uncharged molecule in vacuum, in its lowest form found, whatever its form in a real solid, liquid or vapour. Molecules are chosen to fill series, and some have never been made.", "series": ["Loss of CO from M(CO)5(SMe2) as a neutral molecule, in the gas", "Loss of CO from Cr(CO)5Z (Z neutral) as a neutral molecule, in the gas"], "method": {"program": "The DFT code, in Gaussian basis sets, with all electrons and scalar relativity (X2C).", "structures": "Shapes, conformers and spins were searched with the learned potential OrbMol-v2. The lowest few of each spin were then relaxed in PBE0-D3(BJ), which also gave the harmonic vibrations. That used x2c-TZVPPall on C and H, and the energies' basis on other atoms.", "energies": "Single points on those structures, each with a search for lower electronic states, in x2c-TZVPPall (quadruple zeta from K on) with added diffuse functions, and with no counterpoise correction. Open shells are unrestricted, and so is a singlet where that lowers it. Each species has the spin that is lowest in ωB97M-V, which is the main method. ωB97M(2) is a double hybrid. Its second-order term can fail badly for a partly filled d shell, above all in the first row.", "CCSD(T)": "On restricted Hartree–Fock orbitals, in x2c-TZVPPall, plus MP2's change on going to x2c-QZVPPall with added diffuse functions. Hf to Hg instead have cc-pwCVTZ-PP and cc-pwCVQZ-PP, with core potentials. The valence is correlated, with any shells just under it, and the rest is frozen. It isn't extrapolated to a complete basis.", "thermal_terms": "An ideal gas at 1 bar, of rigid rotors with PBE0-D3(BJ)'s unscaled harmonic vibrations. The entropy of modes under about 100 cm⁻¹ is damped by Grimme's formula. Only one conformer counts, so entropies and free energies of floppy molecules are rough. All the methods share these terms, and the spin–orbit shift.", "charges_and_bond_orders": "Intrinsic charges and spin populations come from the DFT code's own form of intrinsic atomic orbitals, and bond orders are Wiberg–Mayer indices in similar orbitals.", "spin_orbit_coupling": "Only degenerate radicals' first-order lowering is counted, from their PBE0 orbitals, or for a free atom from the DFT code's built-in PBE atom."}, "check_against_measurements": "On 25 measured binding enthalpies of neutral ligands (mostly CO on transition metals, and amines and ethers on group 13), ωB97M-V is off by a mean of 13 kJ/mol (12%), and misses the marks that were set beforehand. Its changes between like molecules are 52% off, and 23 of the 27 clear ones have the right sign. The other methods' mean errors are PBE0-D3(BJ) 14% (a miss), r²SCAN-D4 17% (a miss), ωB97M(2) 27% (a miss), CCSD(T) 9.9% on 18. CCSD(T)'s leaves out 2 cases with a free Cu atom or opposed spins, withheld by a rule made after this check showed that such values can be far off.", "check_of_the_search": "Of 139 random reactions that were searched again, with 2.5 times the effort and other random starts, 0 of 263 species and 2 of 32 saddles came out over 4 kJ/mol lower. The largest fall in a barrier was 41 kJ/mol (13%). The reaction enthalpies moved by a mean of 0.1 kJ/mol (0.04%). That leaves out 1 whose repeat hadn't ended.", "doubts": ["Some of these results are doubtful; see the notes after them."], "products_less_reactants": {"enthalpy_at_298_K_kJ_per_mol": {"ωB97M-V": 144.1, "PBE0-D3(BJ)": 164.3, "r²SCAN-D4": 168.1, "ωB97M(2)": 164.8, "CCSD(T)": 154.7}, "agreement": "The 5 values agree on its sign. They span 24 kJ/mol, or 17% of ωB97M-V's.", "its_parts_kJ_per_mol": {"ωB97M-V electronic energy": 151.2, "spin–orbit shift": 0.0, "PBE0-D3(BJ) zero-point energy": -10.5, "heating to 298 K": 3.3}, "PBE0-D3(BJ)_entropy_at_298_K_J_per_mol_K": 162, "ωB97M-V_Gibbs_energy_at_1_bar_kJ_per_mol": {"298 K": 96, "500 K": 62, "700 K": 29}, "D3(BJ)_dispersion's_part_of_PBE0's_value_kJ_per_mol": 14.2}, "the_broken_bond_in_PBE0-D3(BJ)": {"ligand": "CO", "distances_Å": {"Cr–C": 1.888}, "bond_order": 0.78, "relaxed_force_constant_N_per_m": 236, "ligand's_intrinsic_charge_e": -0.09, "ligand's_Bader_charge_e": -0.23, "electronic_energy_to_part_the_unrelaxed_fragments_kJ_per_mol": 188, "their_relaxation_afterwards_kJ_per_mol": {"the rest": -16, "the ligand": -2}}, "ceilings_on_the_rate": {"method": "A rough ceiling, as no path was searched: the equilibrium constant, times the rate at which the two products would rejoin if every collision of hard spheres 5 Å across did so, and at most kT/h. A barrier to rejoining, a change of spin or the need to line up makes the real rate lower, perhaps by powers of ten. It's the forward rate alone, in the high-pressure limit, so a small molecule at a reactor's pressure can be far slower, and a surface far faster. The rates aren't checked against measurements, and an error of 10 kJ/mol changes one 8-fold at 300 °C. The methods share their entropies, whose error can be tenfold too, and isn't in the spread.", "200 °C": {"log10_of_the_rate_per_s": {"ωB97M-V": 2.5, "PBE0-D3(BJ)": 0.3, "r²SCAN-D4": -0.1, "ωB97M(2)": 0.2, "CCSD(T)": 1.3}, "spread_across_methods_in_powers_of_ten": 2.6, "in_ωB97M-V": {"set_by": "the products' parting", "ΔH_kJ_per_mol": 143, "log10_of_the_prefactor_of_exp(−ΔH/RT)_per_s": 18.3}}, "300 °C": {"log10_of_the_rate_per_s": {"ωB97M-V": 5.3, "PBE0-D3(BJ)": 3.4, "r²SCAN-D4": 3.1, "ωB97M(2)": 3.4, "CCSD(T)": 4.3}, "spread_across_methods_in_powers_of_ten": 2.2, "in_ωB97M-V": {"set_by": "the products' parting", "ΔH_kJ_per_mol": 142, "log10_of_the_prefactor_of_exp(−ΔH/RT)_per_s": 18.2}}, "400 °C": {"log10_of_the_rate_per_s": {"ωB97M-V": 7.2, "PBE0-D3(BJ)": 5.6, "r²SCAN-D4": 5.3, "ωB97M(2)": 5.6, "CCSD(T)": 6.4}, "spread_across_methods_in_powers_of_ten": 1.9, "in_ωB97M-V": {"set_by": "the products' parting", "ΔH_kJ_per_mol": 141, "log10_of_the_prefactor_of_exp(−ΔH/RT)_per_s": 18.2}}}, "species": [{"species": "Cr(CO)5(SMe2)", "name": "pentacarbonyl(dimethyl sulfide)chromium", "formula": "C7H6CrO5S", "spin": "singlet", "spins_tried": ["singlet", "triplet", "quintet"], "starts_relaxed": {"by the learned potential": 34, "by DFT, until clearly higher": 5}, "in_PBE0-D3(BJ)": {"bonds_to_the_centre": [{"ligand": "CO", "count": 4, "distances_Å": {"Cr–C": 1.88}, "bond_order": 0.81, "relaxed_force_constant_N_per_m": 247, "ligand's_intrinsic_charge_e": -0.11}, {"ligand": "CO", "count": 1, "distances_Å": {"Cr–C": 1.841}, "bond_order": 0.93, "relaxed_force_constant_N_per_m": 294, "ligand's_intrinsic_charge_e": -0.1}, {"ligand": "SMe2", "count": 1, "distances_Å": {"Cr–S": 2.405}, "bond_order": 0.35, "relaxed_force_constant_N_per_m": 102, "ligand's_intrinsic_charge_e": 0.26}], "angles_degrees": {"C–Cr–C": [89, 90, 91, 178, 179], "C–Cr–S": [89, 90, 91, 179]}, "centre's_charge_e": {"intrinsic": 0.28, "Bader": 1.13}, "dipole_moment_D": 5.25, "highest_filled_level_eV": -6.44, "orbital_gap_eV": 4.96, "zero_point_energy_kJ_per_mol": 319.0, "entropy_at_298_K_J_per_mol_K": 544, "strongest_harmonic_infrared_bands_[cm⁻¹,km/mol]": [[704, 291], [723, 150], [2057, 4581], [2090, 162], [2168, 189]], "atoms_Å": "Cr 0.000 0.000 0.000; C -1.820 -0.368 0.294; O -2.933 -0.577 0.439; C -0.449 0.731 -1.629; O -0.727 1.178 -2.645; C 0.222 -1.688 -0.788; O 0.357 -2.717 -1.266; C 1.800 0.413 -0.353; O 2.882 0.678 -0.600; C -0.215 1.685 0.826; O -0.352 2.713 1.298; C 2.148 -1.802 1.996; S 0.588 -0.923 2.142; C -0.479 -2.326 2.493; H 2.374 -2.292 2.943; H 2.107 -2.535 1.190; H 2.919 -1.066 1.779; H -1.490 -1.944 2.618; H -0.155 -2.799 3.420; H -0.459 -3.043 1.674"}}, {"species": "Cr(CO)4(SMe2)", "name": "tetracarbonyl(dimethyl sulfide)chromium", "formula": "C6H6CrO4S", "spin": "singlet", "spins_tried": ["singlet", "triplet", "quintet"], "starts_relaxed": {"by the learned potential": 56, "by DFT, until clearly higher": 6}, "in_PBE0-D3(BJ)": {"bonds_to_the_centre": [{"ligand": "CO", "count": 1, "distances_Å": {"Cr–C": 1.806}, "bond_order": 1.12, "relaxed_force_constant_N_per_m": 315, "ligand's_intrinsic_charge_e": -0.15}, {"ligand": "CO", "count": 1, "distances_Å": {"Cr–C": 1.839}, "bond_order": 0.97, "relaxed_force_constant_N_per_m": 286, "ligand's_intrinsic_charge_e": -0.13}, {"ligand": "CO", "count": 2, "distances_Å": {"Cr–C": 1.874}, "bond_order": 0.85, "relaxed_force_constant_N_per_m": 244, "ligand's_intrinsic_charge_e": -0.15}, {"ligand": "SMe2", "count": 1, "distances_Å": {"Cr–S": 2.306}, "bond_order": 0.42, "relaxed_force_constant_N_per_m": 80, "ligand's_intrinsic_charge_e": 0.24}], "angles_degrees": {"C–Cr–C": [87, 93, 172], "C–Cr–S": [93, 106, 161]}, "centre's_charge_e": {"intrinsic": 0.34, "Bader": 1.11}, "dipole_moment_D": 6.45, "highest_filled_level_eV": -6.16, "orbital_gap_eV": 3.74, "zero_point_energy_kJ_per_mol": 295.2, "entropy_at_298_K_J_per_mol_K": 508, "strongest_harmonic_infrared_bands_[cm⁻¹,km/mol]": [[674, 69], [2014, 1108], [2034, 2085], [2047, 651], [2134, 330]], "atoms_Å": "Cr 0.000 0.000 0.000; C -1.022 1.452 -0.329; O -1.685 2.377 -0.499; C 0.615 -0.079 -1.732; O 0.995 -0.123 -2.813; C -1.457 -1.037 -0.561; O -2.372 -1.593 -0.965; C 1.402 1.192 0.357; O 2.212 1.985 0.510; C -2.015 -0.830 2.693; S -0.309 -0.520 2.225; C 0.089 0.806 3.369; H -2.059 -1.116 3.744; H -2.376 -1.650 2.076; H -2.622 0.056 2.511; H -0.545 1.670 3.178; H 1.130 1.074 3.201; H -0.038 0.455 4.393"}}, {"species": "CO", "name": "carbon monoxide", "formula": "CO", "smiles": "[C-]#[O+]", "spin": "singlet"}], "notes_on_the_results": {"doubts": ["The DFT code warned of Cr(CO)5(SMe2) in CCSD(T) (failed full ci check), so that method's value is less sure.", "The DFT code warned of Cr(CO)4(SMe2) in CCSD(T) (failed full ci check), so that method's value is less sure."]}, "run_times": ["search over shapes, conformers and spins, with the learned potential OrbMol-v2, 3 runs (2 to 20 atoms): 11 to 193 s each on 4 vCPUs (AMD EPYC, Intel Xeon).", "PBE0-D3(BJ) relaxations and vibrations, in the DFT code (20 atoms): 1,925 s on 16 vCPUs (AMD EPYC).", "single points in four functionals, with PBE0's charges and bond orders, in the DFT code (20 atoms): 140 s on 16 vCPUs (AMD EPYC).", "PBE0-D3(BJ) relaxations and vibrations, in the DFT code (18 atoms): 3,472 s on 8 vCPUs (AMD EPYC).", "single points in four functionals, with PBE0's charges and bond orders, in the DFT code (18 atoms): 845 s on 8 vCPUs (AMD EPYC).", "PBE0-D3(BJ) relaxations and vibrations, in the DFT code (2 atoms): 6 s on 4 vCPUs (AMD EPYC).", "single points in four functionals, with PBE0's charges and bond orders, in the DFT code (2 atoms): 9 s on 4 vCPUs (AMD EPYC).", "CCSD(T) in a triple-zeta basis, and MP2 in a quadruple-zeta one, in the DFT code, 2 runs (18 to 20 atoms): 40 to 47 s each on one H200.", "CCSD(T) in a triple-zeta basis, and MP2 in a quadruple-zeta one, in the DFT code (2 atoms): 3 s on 4 vCPUs (AMD EPYC).", "PBE0-D3(BJ) single points of the two unrelaxed fragments, in the DFT code (18 atoms): 72 s on 8 vCPUs (AMD EPYC)."]}